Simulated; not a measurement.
{"formula": "ScWTcOs", "space_group": "F-43m", "property": "Mössbauer parameters", "of": {"nucleus": "189Os"}, "method": {"name": "r²SCAN", "program": "dft", "known_error": "In our tests its isomer shifts missed 5 measured ones by 0.18 mm/s on average, of a range of 5.3."}, "notes": ["The parameters are for atoms at rest. They are calculated with harder PAW data than usual. Velocities are for the γ ray of 36.2 keV.", "The isomer shift is against a source of ¹⁸⁹Ir, from the density at the nucleus by a straight line that is fitted to the measured shifts of 5 sites. So few sites, none of them in an alloy, make the known error itself unsure, and three of them are complex ions, which we calculated in salts of our own choice.", "The values leave out spin–orbit coupling."], "structure": {"cell": {"a": 6.289}, "sites": [["Sc", "4a", 0, 0, 0], ["W", "4b", 0.5, 0.5, 0.5], ["Tc", "4c", 0.25, 0.25, 0.25], ["Os", "4d", 0.75, 0.75, 0.75]], "relaxed_in": "r²SCAN", "starting_structure": "a calculated one from the Open Quantum Materials Database"}, "values": {"sites": {"Os": {"isomer_shift_mm_per_s": -1.04, "quadrupole_coupling_mm_per_s": 0}}}, "ground_state": {"method": "r²SCAN", "program": "dft", "energy_above_hull_meV_per_atom": 0, "magnetic_order": "none"}, "notes_on_the_results": {"notes": ["By Löwdin's projections, Os's d orbitals hold 7.03 electrons. These counts move charge from anions to cations, so they compare only between sites with like neighbours, and to about 0.03 electron."]}, "run_times": {"this_property": ["r²SCAN single point with electric field gradients, 2 runs (4 atoms, 800 eV cutoff): 20 s (18×18×18 k-mesh) and 43 s (25×25×25 k-mesh) on 4 vCPUs (AMD EPYC).", "r²SCAN single point (4 atoms, 15×15×15 k-mesh): 8 s on 4 vCPUs (AMD EPYC).", "Together these used 4.7 vCPU-minutes."]}}